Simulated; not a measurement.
{"formula": "NaY2PaS6", "space_group": "R3", "property": "electric field gradients and quadrupole couplings", "method": {"name": "r²SCAN+rVV10", "program": "dft", "known_error": "In our tests on 74 crystals, 83 quadrupole couplings of various elements lay typically 10% from the measured ones, and within 25% four times in five, though small ones can be far off."}, "notes": ["The gradients are for atoms at rest. Vzz is the tensor's principal value of largest size. A coupling is the size of eQVzz/h, for the isotope's tabulated quadrupole moment Q (Stone, IAEA, INDC(NDS)-0833, 2021). A site's number counts its element's sites in the structure's order. The gradients are calculated with harder PAW data than usual, which can change the gradients at elements other than Pa by about a tenth.", "Spin–orbit coupling is left out, which can move the gradients at and beside Pa. In our tests it moved some heavy elements' by next to nothing, and Bi's in Bi₂Se₃ by over half.", "The remaining notes are on the crystal's structure and ground state.", "Few compounds of Pa have been made, so a missing competing phase is likelier than usual.", "The gap in r²SCAN+rVV10 is typically 20 to 30% too narrow, by our tests.", "With spin–orbit coupling a gap in r²SCAN+rVV10 is usually too narrow, so it needn't be nearer the real one than the gap without."], "structure": {"cell": {"a": 6.895, "c": 18.491}, "sites": [["Na", "3a", 0, 0, 0], ["Y", "3a", 0, 0, 0.2041], ["Y", "3a", 0, 0, 0.7141], ["Pa", "3a", 0, 0, 0.5161], ["S", "9b", 0.0118, 0.3595, 0.778], ["S", "9b", 0.0548, 0.6911, 0.276]], "relaxed_in": "r²SCAN+rVV10", "starting_structure": "a calculated one from the Alexandria database"}, "values": {"sites": {"Na": {"Vzz_1e21_V_per_m2": 0.35, "asymmetry": 0.0, "isotope": "23Na", "quadrupole_coupling_size_MHz": 0.885, "highest_NQR_line_MHz": 0.442}, "Y1": {"Vzz_1e21_V_per_m2": 0.39, "asymmetry": 0.0}, "Y2": {"Vzz_1e21_V_per_m2": 0.58, "asymmetry": 0.0}, "Pa": {"Vzz_1e21_V_per_m2": -1.04, "asymmetry": 0.0, "Vzz_axis": "along c"}, "S1": {"Vzz_1e21_V_per_m2": 1.29, "asymmetry": 0.54, "isotope": "33S", "quadrupole_coupling_size_MHz": 2.17, "highest_NQR_line_MHz": 1.14}, "S2": {"Vzz_1e21_V_per_m2": 1.71, "asymmetry": 0.39, "isotope": "33S", "quadrupole_coupling_size_MHz": 2.86, "highest_NQR_line_MHz": 1.47}}}, "ground_state": {"method": "r²SCAN+rVV10", "program": "dft", "energy_above_hull_meV_per_atom": 50, "magnetic_order": "none"}, "run_times": {"this_property": ["r²SCAN+rVV10 single point with electric field gradients (10 atoms, 196 k-points, 800 eV cutoff): 3.6 min on 4 vCPUs (Intel Xeon)."]}}